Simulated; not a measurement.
{"formula": "SrZr0.75Ru0.25O3", "space_group": "Pnma", "property": "random alloy", "of": {"alloy": "SrZr1-xRuxO3", "x": 0.25}, "method": {"name": "r²SCAN on a special quasirandom cell of 80 atoms, at 0 K and without the entropy of mixing; the gap is HSE06's without spin–orbit coupling, from that cell's highest filled level to its lowest empty one", "program": "The DFT code, and icet 4.0 for the arrangement", "known_error": "In our one test on a magnet of a 4d or 5d metal HSE06's gap was about 2 eV wider than the measured one, and in 44 magnetic insulators of 3d metals it missed by 0.7 eV on average."}, "notes": ["The gap is that of one small arrangement, whose outermost levels may lie on a few atoms, so it can differ in a larger cell.", "In our tests two codes' mixing energies differed by up to 1.3 meV per atom, which here would be 0.03 eV in the interaction parameter.", "Without a U, r²SCAN's gap in a compound with moments on an open d shell can be several times too narrow, or missing.", "HSE06 can hold up the moments of an open d shell, and open a false gap in a compound that is really a metal, or make a real gap far too wide.", "r²SCAN can choose the wrong magnetic order for an end member, or give one to a crystal that really has none.", "Spin–orbit coupling is left out, though it is strong on Ru, and can change or remove the moments, and with them the order and any gap.", "The cell holds only 4 Ru atoms, so it is a rough stand-in for a random alloy.", "The distances are means over each shared site's 6 nearest atoms.", "The formation energy is relative to fcc Sr (ferromagnetic in r²SCAN, unlike the real metal; the moments lower that metal by about 8 meV per Sr atom), ω-Zr (lower in r²SCAN than its usual form), hcp Ru and O₂ molecules."], "values": {"band_gap_eV": 1.6, "mixing_energy_meV_per_atom": 2.7, "interaction_parameter_eV_per_shared_site": 0.073, "formation_energy_eV_per_atom": -3.204, "net_spin_moment_μB_per_atom": 0.1, "mean_sizes_of_spin_moments_in_atomic_spheres_μB": {"Ru": 1.14}, "density_g_per_cm3": 5.67, "volume_Å3_per_atom": 13.44, "volume_above_vegards_law_percent": 0.0, "mean_nearest_neighbour_distances_Å": {"Zr–O": 2.09, "Ru–O": 2.01}}, "structure": {"cell": {"a": 5.766, "b": 8.106, "c": 5.749}, "sites": [["Sr", "4c", 0.0242, 0.25, 0.4943], [{"Zr": 0.75, "Ru": 0.25}, "4a", 0, 0, 0], ["O", "4c", 0.4874, 0.25, 0.5658], ["O", "8d", 0.221, 0.5348, 0.7208]], "relaxed_in": "r²SCAN", "starting_structure": "one between the relaxed SrZrO3 and SrRuO3, both begun in the structure of SrZrO3, which is a measured one from the Crystallography Open Database"}, "ground_state": {"method": "r²SCAN", "program": "dft", "energy_above_hull_meV_per_atom": 3}, "notes_on_the_results": {"notes": ["The cell's spins were started in the ferromagnetic order that was found for SrRuO3. No other start was tried, so a lower state may exist, and a real alloy's spins may be disordered. The mixing energy is taken from each end member's own lowest state, which for SrZrO3 has no moments.", "The structure is the supercell's average, in SrZrO3's symmetry, and the atoms lie up to 0.17 Å from its sites. A learned potential took the relaxation's first steps, and DFT finished it."]}, "run_times": {"this_property": ["r²SCAN single point, 2 runs (20 atoms): 14 s (150 k-points) and 18 s (36 k-points, spin-polarised) on 4 vCPUs.", "r²SCAN relaxation (20 atoms, 36 k-points, 4 steps): 3 s on one H100 GPU.", "r²SCAN single point with band energies, 3 runs (20 atoms, 36 k-points): from 15 s (bands at 7 k-points) to 18 s (bands at 33 k-points) on 4 vCPUs, summing to 49 s.", "The learned potential PET-MAD, first guess at the structure, which DFT may not use (20 atoms): 13 s on 4 vCPUs (AMD EPYC).", "r²SCAN single point, 4 runs (20 atoms): from 18 s (72 k-points, light settings) to 30 s (90 k-points, spin-polarised, light settings) on 4 vCPUs (Intel Xeon), summing to 1.7 min.", "r²SCAN single point, 25 runs (spin-polarised): from 10 s (20 atoms, 72 k-points, light settings) to 16 min (80 atoms, 108 k-points) on 16 vCPUs, summing to 36 min.", "r²SCAN relaxation, 8 runs (spin-polarised): from 24 s (20 atoms, 150 k-points, 5 steps) to 17 min (80 atoms, 60 k-points, 6 steps) on 16 vCPUs (Intel Xeon), summing to 37 min.", "r²SCAN single point with band energies, 6 runs (spin-polarised): from 18 s (20 atoms, 392 k-points, bands at 176 k-points) to 37 min (80 atoms, 108 k-points, bands at 120 k-points) on 16 vCPUs, summing to 66 min.", "The learned potential PET-OMat, relaxations of the shaken end members, with the choice of their supercell (80 atoms): 36 s on 4 vCPUs (AMD EPYC).", "icet and the learned potential PET-OMat, search for a special quasirandom structure, and its relaxation to start DFT from (80 atoms): 29 s on 4 vCPUs (AMD EPYC).", "HSE06 single point with band energies (80 atoms, 4 k-points, bands at 3 k-points, spin-polarised): 7.9 min on 32 vCPUs (Intel Xeon).", "Together these used 42 vCPU-hours and 3 s of an H100.", "Its runs, timed or not, include those on its pure end members."]}}